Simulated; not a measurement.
{"material": "amorphous B₂O₃ on GaAs", "family": "amorphous insulators on silicon, germanium and other cubic channels", "design": {"channel": "GaAs", "host": "B", "guest": null, "share": 0.1, "nitrogen": 0}, "what": "one periodic stack of amorphous B₂O₃ and GaAs(001), with two interfaces", "formula": "Ga48As40B66O111", "method": "A stack is periodic, with two abrupt interfaces on GaAs(001), and has no native oxide, interlayer, hydrogen or fixed charge. Both of the channel's faces end in Ga. The insulator has just enough extra anions to take the electrons of the faces' cut bonds. The insulator was melted and quenched between the faces by the learned potential PET-MAD, with every mass set to 25 u, under restraints that keep the channel whole, its back bonds free of anions, the anions apart and the film unpolarised. Then r²SCAN relaxed it for up to about eight steps at one k-point, with the channel's inner planes held, and lined up the two sides by the potentials at their atoms. The insulator's edges are medians over 6 cells of the glass alone, which PET-MAD quenched and r²SCAN relaxed. They are from PBE0 with 1/ε∞ of exact exchange, in one snapshot of PET-MAD's zero-point and 300 K vibrations. The channel's edges are HSE06's at r²SCAN's lattice, with the valence edge raised as spin–orbit coupling raises r²SCAN's. The code is our DFT code, but for the channel's lattice and spin–orbit shift and the glass's ε∞, which are VASP's.", "check_against_measurements": {"summary": "This method failed its check, against internal photoemission from one group on 12 channels and photoemission from seven groups on silicon. Between channels, a change in the insulator's conduction edge over the channel's valence edge was 0.68 eV off (root mean square), where 0.5 was allowed and predicting no change gives 0.70. A change of insulator was 0.69 eV off for electrons, against 0.64, and 0.87 for holes, against 0.92. Without silica, both were about twice as far off as predicting no change. Against internal photoemission, the conduction edges of insulators other than silica lay 0.5 eV too low on silicon, on average, and 0.5 eV too high on germanium. Barriers for holes were 0.7 eV too high on average, and Al₂O₃'s and HfO₂'s on silicon 0.9 to 2.3 eV too high. Nine of the alloy channels weren't compared, SiGe among them. The channel's gap, which the barrier for electrons subtracts, is unchecked, as are the density, the permittivity and the bonds.", "properties": {}}, "caveats": ["The potential feels no long-range field, and it sets where the ions near the interface end up, and so the interface's dipole. Melting eight pairs again in r²SCAN moved their mean barriers by up to 0.7 eV, and the standard errors leave that out.", "A stack has a gap if r²SCAN gives it over 0.3 eV at its one k-point. The others are averaged in, and the mean is unsound if they are the majority.", "By our own rule, a cell is partly crystallised if its cations' strongest Bragg peak is over half a perfect crystal's. Glassy ones have 0.15 to 0.4 of it, and some lie between.", "The hybrid's gaps of these glasses can miss those of real films by about 2 eV either way. Silica's is 9.9 eV against a measured 8.9 (Afanas'ev and Stesmans, 2000)."], "this_stack": {"electron_barrier_ev": 3.564, "hole_barrier_ev": 5.588, "r2scan_gap_at_one_k_point_ev": 1.819}, "mean_of_all_stacks": {"electron_barrier_ev": 3.927, "hole_barrier_ev": 5.225, "percent_with_a_gap": 100.0}, "partly_crystallised": false, "strongest_bragg_peak_of_the_cations": 0.169, "mean_atom_of_the_channel_faces": {"bonds_to_insulator_anions": 1.812, "bonds_to_insulator_cations": 0.062, "bonds_along_the_face": 0.0, "share_with_under_four_bonds": 0.188}, "largest_force_left_ev_angstrom": 0.061, "quench_ps": 13.8, "structure_from_learned_potential": {"lattice_angstrom": [[11.336, 0.0, 0.0], [0.0, 11.336, 0.0], [0.0, 0.0, 34.801]], "sites_fractional": [["Ga", 0.0243, 0.0054, 0.406], ["Ga", 0.2165, 0.2237, 0.4099], ["Ga", 0.0311, 0.521, 0.4123], ["Ga", 0.2288, 0.7392, 0.4125], ["Ga", 0.5155, 0.0229, 0.4007], ["Ga", 0.7601, 0.2452, 0.4089], ["Ga", 0.5182, 0.5125, 0.3961], ["Ga", 0.777, 0.777, 0.4068], ["As", 0.1251, 0.3759, 0.3683], ["As", 0.3678, 0.1309, 0.3663], ["As", 0.1314, 0.8694, 0.3656], ["As", 0.3684, 0.6306, 0.3676], ["As", 0.6327, 0.3653, 0.3651], ["As", 0.8834, 0.1251, 0.3669], ["As", 0.6288, 0.8754, 0.3662], ["As", 0.8807, 0.6246, 0.3701], ["Ga", 0.0019, 0.2541, 0.3266], ["Ga", 0.2516, 0.9993, 0.3257], ["Ga", 0.999, 0.7489, 0.3266], ["Ga", 0.2497, 0.4974, 0.3268], ["Ga", 0.498, 0.2494, 0.3252], ["Ga", 0.7543, 0.0041, 0.3261], ["Ga", 0.4997, 0.7499, 0.326], ["Ga", 0.7538, 0.5035, 0.3268], ["As", 0.125, 0.125, 0.285], ["As", 0.375, 0.375, 0.285], ["As", 0.125, 0.625, 0.285], ["As", 0.375, 0.875, 0.285], ["As", 0.625, 0.125, 0.285], ["As", 0.875, 0.375, 0.285], ["As", 0.625, 0.625, 0.285], ["As", 0.875, 0.875, 0.285], ["Ga", 0.0, 0.0, 0.2443], ["Ga", 0.25, 0.25, 0.2443], ["Ga", 0.0, 0.5, 0.2443], ["Ga", 0.25, 0.75, 0.2443], ["Ga", 0.5, 0.0, 0.2443], ["Ga", 0.75, 0.25, 0.2443], ["Ga", 0.5, 0.5, 0.2443], ["Ga", 0.75, 0.75, 0.2443], ["As", 0.125, 0.375, 0.2036], ["As", 0.375, 0.125, 0.2036], ["As", 0.125, 0.875, 0.2036], ["As", 0.375, 0.625, 0.2036], ["As", 0.625, 0.375, 0.2036], ["As", 0.875, 0.125, 0.2036], ["As", 0.625, 0.875, 0.2036], ["As", 0.875, 0.625, 0.2036], ["Ga", 0.0, 0.25, 0.1629], ["Ga", 0.25, 0.0, 0.1629], ["Ga", 0.0, 0.75, 0.1629], ["Ga", 0.25, 0.5, 0.1629], ["Ga", 0.5, 0.25, 0.1629], ["Ga", 0.75, 0.0, 0.1629], ["Ga", 0.5, 0.75, 0.1629], ["Ga", 0.75, 0.5, 0.1629], ["As", 0.125, 0.125, 0.1222], ["As", 0.375, 0.375, 0.1222], ["As", 0.125, 0.625, 0.1222], ["As", 0.375, 0.875, 0.1222], ["As", 0.625, 0.125, 0.1222], ["As", 0.875, 0.375, 0.1222], ["As", 0.625, 0.625, 0.1222], ["As", 0.875, 0.875, 0.1222], ["Ga", 0.0018, 0.0041, 0.0814], ["Ga", 0.2507, 0.246, 0.082], ["Ga", 0.0009, 0.5057, 0.0815], ["Ga", 0.2451, 0.7514, 0.0811], ["Ga", 0.4958, 0.0057, 0.0816], ["Ga", 0.7482, 0.2519, 0.0812], ["Ga", 0.5052, 0.499, 0.0815], ["Ga", 0.7545, 0.7433, 0.0807], ["As", 0.1268, 0.3759, 0.0442], ["As", 0.3655, 0.1189, 0.0397], ["As", 0.1263, 0.8818, 0.0416], ["As", 0.3757, 0.6198, 0.04], ["As", 0.6362, 0.3857, 0.0398], ["As", 0.8808, 0.1364, 0.0404], ["As", 0.6267, 0.8769, 0.0422], ["As", 0.8836, 0.6277, 0.0386], ["Ga", 0.9912, 0.2822, 0.9985], ["Ga", 0.2569, 0.9724, 0.9933], ["Ga", 0.9893, 0.7783, 0.9991], ["Ga", 0.2706, 0.4689, 0.003], ["Ga", 0.5011, 0.2524, 0.0099], ["Ga", 0.7885, 0.9726, 0.0093], ["Ga", 0.4653, 0.7865, 0.0083], ["Ga", 0.7859, 0.4893, 0.9949], ["O", 0.5208, 0.7013, 0.4784], ["B", 0.3236, 0.7514, 0.7165], ["B", 0.0223, 0.5203, 0.8997], ["B", 0.9665, 0.3141, 0.7958], ["O", 0.6347, 0.1856, 0.5567], ["O", 0.6077, 0.5139, 0.9098], ["O", 0.753, 0.8497, 0.7183], ["B", 0.2321, 0.8679, 0.7688], ["O", 0.1354, 0.8296, 0.8588], ["O", 0.7911, 0.7893, 0.6561], ["B", 0.1696, 0.4195, 0.6239], ["B", 0.0757, 0.5547, 0.5728], ["O", 0.6936, 0.995, 0.7621], ["B", 0.0533, 0.0523, 0.5588], ["O", 0.6487, 0.1327, 0.491], ["O", 0.1251, 0.8111, 0.7698], ["O", 0.0392, 0.1319, 0.7326], ["O", 0.0169, 0.6252, 0.9182], ["B", 0.4798, 0.7184, 0.6677], ["O", 0.7553, 0.6936, 0.5217], ["B", 0.5986, 0.0968, 0.4576], ["B", 0.5749, 0.6651, 0.6071], ["O", 0.958, 0.4927, 0.7067], ["O", 0.7156, 0.7323, 0.4552], ["O", 0.0368, 0.9161, 0.4658], ["O", 0.2673, 0.6372, 0.5271], ["B", 0.985, 0.379, 0.5375], ["O", 0.0983, 0.7887, 0.702], ["B", 0.9879, 0.0866, 0.7003], ["O", 0.6192, 0.1161, 0.9068], ["B", 0.1969, 0.3909, 0.6969], ["O", 0.4764, 0.2199, 0.5146], ["B", 0.3004, 0.3431, 0.4826], ["B", 0.7712, 0.2805, 0.8199], ["O", 0.7768, 0.1795, 0.6058], ["B", 0.2149, 0.7482, 0.8712], ["O", 0.4417, 0.6237, 0.8065], ["B", 0.8682, 0.8125, 0.6275], ["B", 0.3902, 0.3359, 0.9402], ["B", 0.37, 0.2139, 0.5319], ["O", 0.6882, 0.7069, 0.9049], ["B", 0.0834, 0.9366, 0.8615], ["O", 0.3073, 0.3744, 0.9158], ["O", 0.3811, 0.8806, 0.9795], ["B", 0.708, 0.8147, 0.8901], ["O", 0.3777, 0.7658, 0.6817], ["B", 0.5527, 0.6551, 0.7953], ["O", 0.326, 0.4637, 0.4859], ["O", 0.7518, 0.0942, 0.7047], ["O", 0.755, 0.831, 0.8539], ["O", 0.9458, 0.4267, 0.6374], ["B", 0.525, 0.8125, 0.4966], ["O", 0.1305, 0.6307, 0.4306], ["O", 0.6241, 0.7055, 0.8224], ["O", 0.0558, 0.0261, 0.5218], ["O", 0.4843, 0.2733, 0.9197], ["O", 0.6174, 0.7105, 0.5736], ["O", 0.4341, 0.2036, 0.8581], ["B", 0.3975, 0.176, 0.8212], ["O", 0.3941, 0.3527, 0.9787], ["B", 0.2225, 0.0397, 0.8177], ["O", 0.9904, 0.381, 0.8277], ["B", 0.0675, 0.7552, 0.6019], ["O", 0.5923, 0.6421, 0.7585], ["O", 0.1122, 0.2087, 0.9737], ["O", 0.7846, 0.0373, 0.5575], ["O", 0.4529, 0.519, 0.7268], ["O", 0.2043, 0.5056, 0.9578], ["O", 0.8476, 0.8589, 0.4939], ["O", 0.9244, 0.1601, 0.6766], ["O", 0.2254, 0.9305, 0.4991], ["B", 0.2688, 0.0854, 0.5818], ["B", 0.7163, 0.7841, 0.8202], ["B", 0.101, 0.1129, 0.9502], ["B", 0.3337, 0.5328, 0.7261], ["O", 0.0012, 0.1108, 0.9274], ["O", 0.169, 0.8203, 0.6005], ["O", 0.2835, 0.6426, 0.7283], ["O", 0.8819, 0.8932, 0.426], ["O", 0.4733, 0.1782, 0.7913], ["B", 0.5672, 0.1792, 0.9343], ["B", 0.2946, 0.5537, 0.5068], ["B", 0.0877, 0.8959, 0.6843], ["O", 0.0251, 0.4901, 0.544], ["O", 0.1463, 0.1289, 0.5753], ["B", 0.534, 0.6085, 0.7259], ["O", 0.8787, 0.8817, 0.9808], ["O", 0.2809, 0.2811, 0.517], ["O", 0.9206, 0.4798, 0.8835], ["O", 0.6323, 0.8603, 0.5045], ["O", 0.0071, 0.6566, 0.7455], ["B", 0.7377, 0.794, 0.4977], ["B", 0.5873, 0.1749, 0.5213], ["O", 0.2809, 0.9935, 0.6049], ["O", 0.1158, 0.1159, 0.429], ["O", 0.7492, 0.2693, 0.665], ["O", 0.2976, 0.7124, 0.8447], ["O", 0.6021, 0.5517, 0.6183], ["B", 0.9319, 0.6072, 0.7198], ["O", 0.8332, 0.6564, 0.7061], ["O", 0.3555, 0.1424, 0.5638], ["B", 0.3961, 0.6455, 0.8428], ["B", 0.2098, 0.4472, 0.9243], ["B", 0.071, 0.2489, 0.7352], ["B", 0.9477, 0.4575, 0.6709], ["B", 0.6936, 0.0932, 0.7386], ["O", 0.7079, 0.3761, 0.6069], ["O", 0.6084, 0.568, 0.4338], ["B", 0.7931, 0.7652, 0.6945], ["O", 0.9829, 0.4437, 0.4545], ["O", 0.5043, 0.0248, 0.4532], ["O", 0.1274, 0.0323, 0.8419], ["B", 0.916, 0.8869, 0.4644], ["O", 0.811, 0.3179, 0.4509], ["O", 0.4512, 0.6047, 0.8752], ["O", 0.4988, 0.4045, 0.8643], ["O", 0.6759, 0.9148, 0.9102], ["B", 0.733, 0.1361, 0.5722], ["O", 0.3146, 0.8203, 0.4472], ["B", 0.1105, 0.6941, 0.9305], ["B", 0.7079, 0.03, 0.9056], ["O", 0.7221, 0.5912, 0.9605], ["O", 0.5594, 0.6667, 0.6926], ["O", 0.1245, 0.2972, 0.7037], ["B", 0.9012, 0.3717, 0.4698], ["B", 0.077, 0.7526, 0.7393], ["O", 0.9962, 0.9678, 0.6942], ["O", 0.1705, 0.9355, 0.6587], ["O", 0.6461, 0.1314, 0.4222], ["B", 0.6845, 0.4891, 0.5976], ["O", 0.2099, 0.7019, 0.9071], ["O", 0.885, 0.3785, 0.9772], ["B", 0.1118, 0.2525, 0.5824], ["B", 0.5912, 0.2016, 0.7874], ["B", 0.6753, 0.6052, 0.9255], ["O", 0.8572, 0.2594, 0.7926], ["O", 0.2833, 0.144, 0.8178], ["O", 0.5796, 0.1703, 0.9719], ["O", 0.3, 0.2968, 0.4478], ["O", 0.5038, 0.7325, 0.6299], ["B", 0.3195, 0.8669, 0.4827], ["O", 0.02, 0.2849, 0.5612], ["O", 0.0443, 0.6706, 0.5756], ["O", 0.1744, 0.3035, 0.6103], ["B", 0.7042, 0.6506, 0.5534], ["O", 0.1525, 0.5118, 0.6001], ["O", 0.3122, 0.8463, 0.7401], ["O", 0.0497, 0.3108, 0.7678], ["B", 0.8057, 0.1756, 0.6816], ["O", 0.7958, 0.3491, 0.8513], ["O", 0.7392, 0.5404, 0.5667], ["O", 0.2032, 0.4411, 0.661], ["O", 0.1826, 0.0254, 0.9506], ["O", 0.9109, 0.347, 0.5091], ["B", 0.7448, 0.28, 0.6257], ["O", 0.7653, 0.8141, 0.7859], ["O", 0.4199, 0.8656, 0.5048], ["O", 0.9765, 0.012, 0.5848], ["B", 0.861, 0.9724, 0.5789], ["B", 0.6115, 0.6642, 0.4563], ["O", 0.8191, 0.0688, 0.9017], ["O", 0.2624, 0.952, 0.7946], ["B", 0.4742, 0.2963, 0.8768], ["B", 0.5226, 0.5113, 0.8827], ["O", 0.1238, 0.4528, 0.8974], ["O", 0.1042, 0.7533, 0.9636], ["O", 0.6385, 0.1917, 0.7516], ["B", 0.9044, 0.4022, 0.8546], ["O", 0.2642, 0.4348, 0.7257], ["B", 0.2047, 0.9134, 0.6223], ["O", 0.6584, 0.238, 0.8177], ["O", 0.9844, 0.7806, 0.6299], ["B", 0.9374, 0.0401, 0.9039], ["B", 0.738, 0.884, 0.7554], ["O", 0.8241, 0.8736, 0.5967], ["B", 0.111, 0.9559, 0.4949], ["O", 0.9827, 0.9505, 0.8826]]}, "structure_after_r2scan": {"lattice_angstrom": [[11.336, 0.0, 0.0], [0.0, 11.336, 0.0], [0.0, 0.0, 34.801]], "sites_fractional": [["Ga", 0.0083, 0.0046, 0.4015], ["Ga", 0.2068, 0.214, 0.4099], ["Ga", 0.0261, 0.5212, 0.4118], ["Ga", 0.2221, 0.7427, 0.4129], ["Ga", 0.5104, 0.018, 0.4012], ["Ga", 0.7469, 0.2463, 0.4065], ["Ga", 0.5145, 0.5148, 0.3936], ["Ga", 0.784, 0.7791, 0.4071], ["As", 0.1226, 0.3736, 0.3693], ["As", 0.3638, 0.1272, 0.3669], ["As", 0.1266, 0.8695, 0.365], ["As", 0.3622, 0.6318, 0.3676], ["As", 0.6259, 0.3661, 0.3631], ["As", 0.8731, 0.1274, 0.3652], ["As", 0.6285, 0.8732, 0.3677], ["As", 0.88, 0.6252, 0.3694], ["Ga", 0.0011, 0.2538, 0.3263], ["Ga", 0.2494, 0.9974, 0.3254], ["Ga", 0.9984, 0.7471, 0.3258], ["Ga", 0.2474, 0.495, 0.3268], ["Ga", 0.493, 0.2453, 0.3248], ["Ga", 0.7494, 0.0006, 0.3254], ["Ga", 0.4985, 0.7483, 0.3264], ["Ga", 0.7529, 0.5035, 0.3263], ["As", 0.125, 0.125, 0.285], ["As", 0.375, 0.375, 0.285], ["As", 0.125, 0.625, 0.285], ["As", 0.375, 0.875, 0.285], ["As", 0.625, 0.125, 0.285], ["As", 0.875, 0.375, 0.285], ["As", 0.625, 0.625, 0.285], ["As", 0.875, 0.875, 0.285], ["Ga", 0.0, 0.0, 0.2443], ["Ga", 0.25, 0.25, 0.2443], ["Ga", 0.0, 0.5, 0.2443], ["Ga", 0.25, 0.75, 0.2443], ["Ga", 0.5, 0.0, 0.2443], ["Ga", 0.75, 0.25, 0.2443], ["Ga", 0.5, 0.5, 0.2443], ["Ga", 0.75, 0.75, 0.2443], ["As", 0.125, 0.375, 0.2036], ["As", 0.375, 0.125, 0.2036], ["As", 0.125, 0.875, 0.2036], ["As", 0.375, 0.625, 0.2036], ["As", 0.625, 0.375, 0.2036], ["As", 0.875, 0.125, 0.2036], ["As", 0.625, 0.875, 0.2036], ["As", 0.875, 0.625, 0.2036], ["Ga", 0.0, 0.25, 0.1629], ["Ga", 0.25, 0.0, 0.1629], ["Ga", 0.0, 0.75, 0.1629], ["Ga", 0.25, 0.5, 0.1629], ["Ga", 0.5, 0.25, 0.1629], ["Ga", 0.75, 0.0, 0.1629], ["Ga", 0.5, 0.75, 0.1629], ["Ga", 0.75, 0.5, 0.1629], ["As", 0.125, 0.125, 0.1222], ["As", 0.375, 0.375, 0.1222], ["As", 0.125, 0.625, 0.1222], ["As", 0.375, 0.875, 0.1222], ["As", 0.625, 0.125, 0.1222], ["As", 0.875, 0.375, 0.1222], ["As", 0.625, 0.625, 0.1222], ["As", 0.875, 0.875, 0.1222], ["Ga", 0.0033, 0.0013, 0.0809], ["Ga", 0.2498, 0.2465, 0.0823], ["Ga", 0.9991, 0.5066, 0.0816], ["Ga", 0.2455, 0.7501, 0.0805], ["Ga", 0.4964, 0.0043, 0.0818], ["Ga", 0.7491, 0.2505, 0.0814], ["Ga", 0.5042, 0.4995, 0.0814], ["Ga", 0.7536, 0.7435, 0.0808], ["As", 0.1238, 0.3747, 0.0445], ["As", 0.3635, 0.1169, 0.04], ["As", 0.1245, 0.8762, 0.0393], ["As", 0.3746, 0.6183, 0.0387], ["As", 0.6349, 0.3832, 0.0401], ["As", 0.882, 0.1355, 0.0401], ["As", 0.6256, 0.8763, 0.0418], ["As", 0.8804, 0.6269, 0.0379], ["Ga", 0.9888, 0.2822, 0.9984], ["Ga", 0.2593, 0.9741, 0.9938], ["Ga", 0.983, 0.7752, 0.9968], ["Ga", 0.2648, 0.4676, 0.0026], ["Ga", 0.4983, 0.2514, 0.0106], ["Ga", 0.7873, 0.973, 0.0095], ["Ga", 0.4653, 0.7858, 0.0076], ["Ga", 0.7807, 0.4843, 0.9957], ["O", 0.5273, 0.6945, 0.4749], ["B", 0.304, 0.7806, 0.7107], ["B", 0.9902, 0.4751, 0.9048], ["B", 0.9329, 0.3189, 0.7906], ["O", 0.6232, 0.2398, 0.5524], ["O", 0.5803, 0.5071, 0.9125], ["O", 0.791, 0.8312, 0.7274], ["B", 0.1931, 0.89, 0.7614], ["O", 0.1432, 0.8478, 0.8616], ["O", 0.7686, 0.8572, 0.6597], ["B", 0.1455, 0.4415, 0.62], ["B", 0.0326, 0.5689, 0.5708], ["O", 0.6594, 0.9715, 0.7568], ["B", 0.0462, 0.0706, 0.5533], ["O", 0.6255, 0.1567, 0.49], ["O", 0.0904, 0.8255, 0.761], ["O", 0.0486, 0.1494, 0.7282], ["O", 0.9825, 0.5831, 0.9215], ["B", 0.479, 0.7639, 0.6671], ["O", 0.7523, 0.6817, 0.5223], ["B", 0.5836, 0.1059, 0.4574], ["B", 0.5785, 0.7023, 0.6094], ["O", 0.9206, 0.4951, 0.7011], ["O", 0.726, 0.7262, 0.4555], ["O", 0.0465, 0.89, 0.4717], ["O", 0.1905, 0.6349, 0.52], ["B", 0.958, 0.3854, 0.5356], ["O", 0.0726, 0.8003, 0.6928], ["B", 0.98, 0.1043, 0.6997], ["O", 0.6066, 0.1064, 0.9073], ["B", 0.1876, 0.418, 0.6927], ["O", 0.4543, 0.2482, 0.514], ["B", 0.2536, 0.339, 0.4826], ["B", 0.7374, 0.2745, 0.8124], ["O", 0.7621, 0.2233, 0.6026], ["B", 0.1918, 0.7411, 0.8696], ["O", 0.4315, 0.6343, 0.806], ["B", 0.8311, 0.8734, 0.6265], ["B", 0.3765, 0.3242, 0.9413], ["B", 0.3512, 0.2316, 0.5323], ["O", 0.6645, 0.6967, 0.9069], ["B", 0.0673, 0.9397, 0.864], ["O", 0.287, 0.351, 0.9177], ["O", 0.3792, 0.8783, 0.9787], ["B", 0.6904, 0.807, 0.8959], ["O", 0.3687, 0.798, 0.6781], ["B", 0.5378, 0.6813, 0.7965], ["O", 0.2264, 0.4576, 0.4777], ["O", 0.7347, 0.0813, 0.7042], ["O", 0.7459, 0.8286, 0.861], ["O", 0.9218, 0.4086, 0.6342], ["B", 0.5302, 0.8028, 0.4948], ["O", 0.1235, 0.6329, 0.4305], ["O", 0.6009, 0.7357, 0.8247], ["O", 0.0715, 0.0397, 0.518], ["O", 0.4709, 0.2634, 0.9198], ["O", 0.6401, 0.736, 0.5777], ["O", 0.4242, 0.1964, 0.8573], ["B", 0.372, 0.169, 0.8227], ["O", 0.388, 0.3488, 0.9788], ["B", 0.1854, 0.0458, 0.817], ["O", 0.9574, 0.3683, 0.8255], ["B", 0.0187, 0.7742, 0.5968], ["O", 0.581, 0.6801, 0.7596], ["O", 0.1116, 0.214, 0.9723], ["O", 0.7753, 0.0931, 0.5514], ["O", 0.4474, 0.5623, 0.723], ["O", 0.193, 0.4954, 0.9572], ["O", 0.8519, 0.8485, 0.4959], ["O", 0.9016, 0.1777, 0.6813], ["O", 0.2354, 0.9281, 0.5004], ["B", 0.2532, 0.0933, 0.5774], ["B", 0.7043, 0.7992, 0.8258], ["B", 0.0964, 0.1115, 0.9524], ["B", 0.3278, 0.5643, 0.7201], ["O", 0.9873, 0.1003, 0.9344], ["O", 0.128, 0.8254, 0.5936], ["O", 0.2679, 0.6695, 0.7214], ["O", 0.892, 0.8923, 0.4288], ["O", 0.4344, 0.1674, 0.7893], ["B", 0.5569, 0.1732, 0.9346], ["B", 0.2037, 0.5512, 0.4982], ["B", 0.0692, 0.9111, 0.6773], ["O", 0.9819, 0.4998, 0.5433], ["O", 0.1345, 0.1457, 0.5738], ["B", 0.5266, 0.6528, 0.7257], ["O", 0.8726, 0.8808, 0.9799], ["O", 0.2555, 0.2954, 0.5205], ["O", 0.8908, 0.4319, 0.8871], ["O", 0.6365, 0.8515, 0.5034], ["O", 0.9852, 0.6631, 0.7348], ["B", 0.742, 0.7835, 0.4975], ["B", 0.5683, 0.211, 0.5189], ["O", 0.2565, 0.9885, 0.5944], ["O", 0.1031, 0.105, 0.4272], ["O", 0.7157, 0.2591, 0.6669], ["O", 0.2799, 0.7091, 0.844], ["O", 0.5795, 0.5868, 0.6212], ["B", 0.9126, 0.6168, 0.7078], ["O", 0.8349, 0.6762, 0.6856], ["O", 0.3443, 0.152, 0.5625], ["B", 0.38, 0.6459, 0.8422], ["B", 0.1876, 0.4205, 0.9274], ["B", 0.0605, 0.2703, 0.7318], ["B", 0.9178, 0.4486, 0.6668], ["B", 0.6606, 0.0717, 0.7345], ["O", 0.6651, 0.4032, 0.6221], ["O", 0.6185, 0.5752, 0.4267], ["B", 0.7953, 0.7909, 0.691], ["O", 0.9714, 0.4469, 0.454], ["O", 0.4952, 0.0268, 0.4539], ["O", 0.0868, 0.0328, 0.8394], ["B", 0.9261, 0.8756, 0.4674], ["O", 0.7964, 0.3261, 0.4472], ["O", 0.4332, 0.6, 0.8741], ["O", 0.4757, 0.3985, 0.8656], ["O", 0.6566, 0.9046, 0.9165], ["B", 0.7203, 0.1876, 0.5677], ["O", 0.3156, 0.8195, 0.4466], ["B", 0.0721, 0.6647, 0.9265], ["B", 0.693, 0.0186, 0.9108], ["O", 0.7031, 0.5809, 0.9622], ["O", 0.556, 0.7196, 0.6944], ["O", 0.1161, 0.3265, 0.7025], ["B", 0.8851, 0.3761, 0.4674], ["B", 0.049, 0.7645, 0.73], ["O", 0.9875, 0.988, 0.6908], ["O", 0.1469, 0.9473, 0.6498], ["O", 0.6349, 0.1329, 0.4217], ["B", 0.656, 0.5082, 0.604], ["O", 0.1574, 0.667, 0.8975], ["O", 0.883, 0.3784, 0.9763], ["B", 0.0992, 0.269, 0.5793], ["B", 0.5511, 0.1874, 0.7813], ["B", 0.652, 0.5957, 0.9282], ["O", 0.8227, 0.2688, 0.7838], ["O", 0.2562, 0.1402, 0.825], ["O", 0.5736, 0.1684, 0.9719], ["O", 0.2788, 0.2723, 0.4527], ["O", 0.5137, 0.7812, 0.6302], ["B", 0.3241, 0.8615, 0.4828], ["O", 0.0055, 0.2934, 0.5579], ["O", 0.9874, 0.6798, 0.5755], ["O", 0.1593, 0.3264, 0.6065], ["B", 0.7046, 0.6542, 0.5562], ["O", 0.1149, 0.5326, 0.5973], ["O", 0.2764, 0.8752, 0.733], ["O", 0.017, 0.3275, 0.7629], ["B", 0.7812, 0.1729, 0.6835], ["O", 0.7632, 0.3253, 0.847], ["O", 0.7166, 0.5405, 0.5716], ["O", 0.1806, 0.4665, 0.6568], ["O", 0.1797, 0.0259, 0.9517], ["O", 0.8887, 0.3484, 0.5067], ["B", 0.7174, 0.2991, 0.6295], ["O", 0.7634, 0.8325, 0.7937], ["O", 0.4247, 0.8518, 0.5047], ["O", 0.9605, 0.0328, 0.5764], ["B", 0.8393, 0.0227, 0.5751], ["B", 0.6203, 0.6617, 0.4529], ["O", 0.8059, 0.0527, 0.9095], ["O", 0.2183, 0.973, 0.7879], ["B", 0.4579, 0.2883, 0.8777], ["B", 0.4996, 0.5053, 0.8839], ["O", 0.0919, 0.4085, 0.9041], ["O", 0.0761, 0.7389, 0.956], ["O", 0.59, 0.1628, 0.7451], ["B", 0.8728, 0.3741, 0.854], ["O", 0.2675, 0.4607, 0.7182], ["B", 0.1753, 0.9175, 0.6133], ["O", 0.6248, 0.2336, 0.8085], ["O", 0.9385, 0.8213, 0.6221], ["B", 0.9251, 0.0279, 0.9112], ["B", 0.7355, 0.8773, 0.7585], ["O", 0.7848, 0.9498, 0.6003], ["B", 0.1201, 0.9493, 0.4956], ["O", 0.9737, 0.9432, 0.8884]]}, "definitions": "The barrier for holes is the channel's valence edge less the insulator's, and that for electrons is the insulator's conduction edge less the channel's. By our own rule, the glass's valence edge passes over one filled level for every 20 anions, which in oxides usually puts it 0.2 to 0.7 eV under the highest, and with nitrogen can put it further. Its conduction edge passes over up to as many empty levels that are spread over fewer than ten atoms.", "run_times": ["r²SCAN and HSE06 on the channel's crystal in our DFT code (8 atoms): 46 s on 16 vCPUs (Intel Xeon).", "melt, quench and vibrations of the glass with PET-MAD, 6 runs (130 atoms): 1,594 to 1,760 s each on 4 vCPUs (Intel Xeon).", "r²SCAN relaxation of the glass in our DFT code, 6 runs (130 atoms): 505 to 1,236 s each on 16 vCPUs (AMD EPYC, Intel Xeon).", "levels of the glass in our DFT code, once with HSE06 and twice with dielectric-dependent PBE0, 6 runs (130 atoms): 222 to 370 s each on 16 vCPUs (AMD EPYC, Intel Xeon).", "melt and quench of the insulator on the channel with PET-MAD, 9 runs (265 atoms): 670 to 4,117 s each on 16 vCPUs (AMD EPYC, Intel Xeon).", "r²SCAN relaxation of the stack in our DFT code, 9 runs (265 atoms): 234 to 648 s each on 16 vCPUs (AMD EPYC, Intel Xeon).", "melt and quench of the insulator on the channel with PET-MAD, with no result as it passed its time limit: 21,604 s on 16 vCPUs (AMD EPYC)."]}